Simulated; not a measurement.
{"step": "MoO2Cl* → MoOCl* + O*", "face": "tetragonal MoSi₂(110)", "about": "Part of a network of reactions for the thermal atomic layer deposition of MoSi2 on itself. The slab was cut from the crystal at rev-vdW-DF2's lattice (a = 3.215, c = 7.867 Å), and is 6.8 Å thick, with its lowest 50% of atoms held and Mo and Si outermost. In rev-vdW-DF2 its surface energy is 8% above that of the lowest face that was tried, (112), at chemical potentials midway between those of the film's equilibria with its two neighbouring solids. In rev-vdW-DF2's tests of this slab with Cl, CO and an adatom, a finer k-mesh than the energies' moved an energy of adsorption by up to 0.005 eV (0.2%), a wider cell (where the site was the same) by 0.007 eV (0.3%), and more held layers by 0.04 eV (2.1%), where the percentages are of those energies' mean size. The film is taken to be this form of the crystal, though it may grow in another, or be amorphous.", "method": "Plane-wave PAW DFT in our DFT code. rev-vdW-DF2 made the structures and vibrations, from starts that learned potentials proposed, and r²SCAN+rVV10, optB88-vdW and RPBE are single points on those structures. optB88-vdW is close kin to rev-vdW-DF2, so their agreement shows little, and RPBE has no dispersion, so it binds large fragments too weakly. A star marks what is adsorbed. Each fragment is alone in its cell on a clean face, where a film that grows is crowded and rough. Energies are electronic, with no zero-point energy unless they say so. The slab is Mo28Si56, with its lowest 42 atoms held, in a cell of 1.25 nm² by 22.5 Å, with a dipole correction. Its k-mesh is 2×2 shifted for structures and 3×3 for energies, which are extrapolated from a Gaussian smearing of 0.2 eV. Each energy had a search for lower electronic states. rev-vdW-DF2's also tested for a magnet, and the other methods have spin only where it found one. Wavenumbers are with the slab held still, so by the reduced mass the stretch of a bond to one of its atoms is too low, by up to about half where that atom is much the lighter. Reactants and products are each at their lowest found, and apart, from runs that aren't among those timed here. Atoms count as bonded within 1.22 times the sum of their covalent radii plus 0.1 Å, and hollows of different stacking aren't told apart.", "search": "The learned potential PET-MAD began 18 scans and 40 guesses with the bonds half made, and refined the lowest, which it also tried at 24 other places. Another learned potential climbed from 32 copies of the lowest tops. DFT tried 2 of the lowest paths, and a lower one may exist. Moves between sites and conformers are taken to be faster than the step. One calculator jumped between all these structures, which is the likely cause of any warning on its trajectory's energy.", "known_errors": ["Against 15 barriers of small molecules on Ru, Rh, Ir and NiAl, derived from measurements (three are those of functionals that match molecular beams, one of them RPBE), the mean absolute error was 0.41 eV (46% of the mean size) in rev-vdW-DF2, 0.50 (55%) in r²SCAN+rVV10, 0.35 (39%) in optB88-vdW and 0.16 (18%) in RPBE. On average rev-vdW-DF2 put the 7 from the gas 0.56 eV (77%) too low, the 5 splittings on the surface 0.29 eV (31%) too low and the 3 recombinations 0.28 eV (22%) too high. In rev-vdW-DF2, 29 differences between them of over 0.2 eV (0.87 on average) were 58% off, and 86% had the right sign. So rev-vdW-DF2 missed our pass mark (0.2 eV and 25%, with differences under 50% off and 85% right in sign). RPBE met it. Trends between faces are barely tested. No measured case had a halogen, a precursor or a large ligand, or was on Mo or a silicide.", "In all 26 whole reactions that were checked against tabulated enthalpies (of metal halides, carbonyls and RuO₄), all four methods put the way from the gaseous precursor to the film too far uphill, by a mean 1.6 to 1.9 eV a molecule (47% to 57% of the mean size). Their spread doesn't show this error, and how it's shared among the steps is unknown.", "A random 162 steps were searched again on PET-MAD alone, about three times as hard and from another seed. In rev-vdW-DF2 its top was over 0.1 eV lower (about 14% of a typical barrier) in 24, and that much higher in 11. Only 10 of the lower ones were converged saddles that lead to the products, and those were at most 0.5 eV lower.", "As a test of the program alone, VASP made r²SCAN+rVV10 single points on the same structures for 1099 steps of smaller fragments without spin. Its barriers differed from our DFT code's by a mean 0.004 eV (0.6% of their mean size), and by at most 0.03."], "outcome": "The top is a saddle that was converged on DFT's forces, with a negative curvature along its mode. DFT relaxations from its two sides gave the structures before and after it. Those could stop at 0.05 eV/Å, so either may be a shelf and no true minimum.", "top_above_the_reactants_eV": {"rev-vdW-DF2": 0.24, "r²SCAN+rVV10": 0.18, "optB88-vdW": 0.24, "RPBE": 0.38, "range": "0.20 eV, 77% of their mean size (0.06 eV without RPBE)"}, "reaction_energy_eV": {"rev-vdW-DF2": -0.33, "r²SCAN+rVV10": -0.49, "optB88-vdW": -0.33, "RPBE": -0.26, "range": "0.23 eV, 65% of their mean size (0.16 eV without RPBE)", "signs": "agree"}, "rates": {"about": "By transition-state theory, at kT/h over the highest in free energy of the top and the two sides, with no tunnelling, diffusion or count of equivalent paths. Where two fragments meet, a constant is per site, and is to be multiplied by both coverages. The adsorbate's atoms vibrate harmonically on a rigid slab, with imaginary modes and those under 50 cm⁻¹ raised to that, which understates the entropy of what is loosely bound.", "°C": [200, 300, 400], "forward": {"rev-vdW-DF2_zero_point_change_to_the_top_eV": -0.01, "rev-vdW-DF2_prefactor_over_the_top_at_300_°C_per_s": "1.5e+12", "log10_rate_constant_per_s": {"rev-vdW-DF2": [9.7, 10.1, 10.4], "r²SCAN+rVV10": [10.3, 10.6, 10.8], "optB88-vdW": [9.7, 10.1, 10.4], "RPBE": [8.2, 8.9, 9.4], "range": [2.1, 1.7, 1.4], "range_without_RPBE": [0.6, 0.5, 0.4]}}, "backward": {"rev-vdW-DF2_zero_point_change_to_the_top_eV": -0.01, "rev-vdW-DF2_prefactor_over_the_top_at_300_°C_per_s": "2.4e+12", "log10_rate_constant_per_s": {"rev-vdW-DF2": [6.4, 7.5, 8.2], "r²SCAN+rVV10": [5.3, 6.6, 7.4], "optB88-vdW": [6.3, 7.4, 8.2], "RPBE": [5.6, 6.8, 7.7], "range": [1.1, 0.9, 0.8], "range_without_RPBE": [1.1, 0.9, 0.8]}}}, "in_rev-vdW-DF2": {"apart": {"MoO2Cl*": "Mo to 2 Mo and 2 Si; Cl to 1 Mo; O to 1 Mo (×2)", "MoOCl*": "Mo to 2 Mo and 2 Si; Cl to 1 Mo; O to 1 Mo", "O*": "O to 1 Mo and 2 Si"}, "along_the_path": {"before": {"eV_against_the_top_on_the_structures_mesh": -0.03, "parting_Mo1–O3_Å": 2.14, "bonded": "Mo to 2 Mo and 2 Si; Cl to 1 Mo; O to 1 Mo and 1 Si; O to 1 Mo"}, "top": {"eV_against_the_top_on_the_structures_mesh": 0.0, "parting_Mo1–O3_Å": 2.41, "bonded": "Mo to 2 Mo and 2 Si; Cl to 1 Mo; O to 1 Mo and 1 Si; O to 1 Mo"}, "after": {"eV_against_the_top_on_the_structures_mesh": -0.21, "parting_Mo1–O3_Å": 3.35, "bonded": "Mo to 2 Mo and 2 Si; Cl to 1 Mo; O to 1 Mo and 1 Si; O to 1 Mo"}}, "at_the_top": {"bonds_to_the_slab_Å": {"Mo1–Si(s)": [2.35, 2.5], "Mo1–Mo(s)": [2.84, 3.08], "Cl2–Mo(s)": [2.58], "O3–Si(s)": [1.74], "O3–Mo(s)": [2.25], "O4–Mo(s)": [2.0]}, "own_bonds_Å": {"Mo1–Cl2": 2.38, "Mo1–O3": 2.41, "Mo1–O4": 1.83}, "bader_charge_e": -1.89, "bader_charges_e": {"Mo1": 0.96, "Cl2": -0.58, "O3": -1.35, "O4": -0.93}, "work_function_eV": {"clean": 4.45, "with_it": 4.61}, "d_band_centre_of_the_bonded_atoms_when_clean_eV": -0.11, "largest_move_of_a_slab_atom_Å": 0.39, "wavenumbers_cm-1": "46i 90 131 166 179 215 223 291 334 432 513 676", "structure_Å": "Mo1 0.00 0.00 1.79; Cl2 -1.97 1.09 2.56; O3 2.11 1.08 1.36; O4 1.10 -1.46 1.96; Si(s) -1.39 -1.27 0.15; Si(s) 0.37 1.03 -0.29; Mo(s) -2.12 1.32 -0.01; Mo(s) 1.29 -1.77 -0.01; Si(s) 3.02 0.26 0.13; Mo(s) 2.16 2.81 -0.08"}}, "run_times": ["a search for a fragment's poses with the learned potential PET-MAD (88 atoms): 534 s on 16 vCPUs (AMD EPYC).", "a search for a step's saddles with the learned potential PET-MAD (88 atoms): 1,312 s on 16 vCPUs (Intel Xeon).", "rev-vdW-DF2 search for a saddle and its ends in our DFT code, with the learned potential PET-MAD choosing the steps, 2 runs (88 atoms): 197 to 763 s each on 16 vCPUs (AMD EPYC, Intel Xeon).", "rev-vdW-DF2 relaxation of a slab in our DFT code (84 atoms): 23 s on 16 vCPUs (AMD EPYC).", "rev-vdW-DF2 single point on a slab in our DFT code, with a search for lower electronic states, 3 runs (84 to 88 atoms): 35 to 324 s each on 16 vCPUs (AMD EPYC, Intel Xeon).", "r²SCAN+rVV10 single point on a slab in our DFT code, with a search for lower electronic states, 2 runs (84 to 88 atoms): 134 to 251 s each on 16 vCPUs (AMD EPYC, Intel Xeon).", "optB88-vdW single point on a slab in our DFT code, with a search for lower electronic states, 2 runs (84 to 88 atoms): 63 to 80 s each on 16 vCPUs (Intel Xeon).", "RPBE single point on a slab in our DFT code, with a search for lower electronic states, 2 runs (84 to 88 atoms): 53 to 101 s each on 16 vCPUs (Intel Xeon).", "searches for saddles and their ends with a learned potential, and not DFT (88 atoms): 20 s on one shared H100.", "rev-vdW-DF2 force constants of an adsorbate by finite differences in our DFT code (88 atoms): 465 s on 16 vCPUs (Intel Xeon)."]}